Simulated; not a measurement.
{"material": "CoAl(110) on LaAlO₃(10−10) (rhombohedral perovskite structure)", "family": "metal films on oxides and halides", "design": {"metal": "CoAl(110)", "substrate": "LaAlO3(10-10)"}, "interface": "CoAl(110) on LaAlO₃(10−10) (rhombohedral perovskite structure)", "metal_structure": "caesium chloride", "model": "A clean film on a clean face, at 0 K. It is strained to a common cell with at least six of its atoms to a layer, and never to a smaller one or a multiple of that, even where the two lattices match, so it usually meets the face at many different sites. The work of adhesion is the work to part them, or twice the metal's surface energy if that is less. The contact angle follows from it by the Young–Dupré equation.", "method": "r²SCAN+rVV10 with PAW at 450 eV, in the DFT code. The learned potential PET-MAD searched for the face's reconstruction and the film's placing, and DFT relaxed the lowest that it found, with the ceramic's lower half held and the film's outer layers rigid. There is no dipole correction. Each material's crystal and surface energy, and an insulator's band edges, were calculated once beforehand, and aren't among this design's timed runs.", "check_against_measurements": {"summary": "The work of adhesion was compared with published wetting, mostly read at second hand (Harding 1970, Ogino 1973, Li 1992, Gladkikh 2015, and others). Nearly all is of liquid drops, whose works were divided by 0.78, the median ratio of the liquids' measured tensions to the calculated surface energies. On 46 pairs, changes were 0.73 J/m² off, against 0.84 for predicting none, but changes of substrate alone were no better than predicting none, and Fe, Co and Ni on silica came out about 1 J/m² too low. So the least change is supported only for a change of metal. A single contact angle, fitted to all pairs, does better, at 0.60. Pairs that reacted in the laboratory were left out, though some are allowed here, such as Ti on MgO. The angle was not scored, and the height and the barrier are unchecked. Three pairs that were found later, on Y₂O₃ and BaTiO₃, were missed by 0.4 to 0.6 J/m², and leave those figures nearly as they are. Only 16 of the listed crystals were compared, so the rest are unchecked, as are films of Sb, Bi and compounds.", "properties": {"work of adhesion": {"bar": "missed, with an error in a change of 0.73 J/m² where at most 0.45 was allowed, and 73% of signs right where 80% were needed", "least_change_taken_as_resolved": "0.8 J/m²"}}, "failed": {"a work of adhesion's change between two substrates": "an error in a change of 0.68 J/m², against a bar of 0.45 and 0.60 for predicting no change"}}, "known_limit": "The work to part is the strained film's, while the metal's surface energy is the unstrained one. The contact angle, the cap on the work of adhesion and any interface energy therefore mix the two, and may be biased where the strain changes the film's area by over 5%, as it does in this cell. The size of that bias wasn't calculated.", "warnings": ["The film is perfectly ordered, and none of its elements is let gather at a face. Its contact angle is only formal."], "caution": "Some of these results are doubtful; see the notes after them.", "work_of_adhesion_J_per_m2": 1.02, "work_to_part_J_per_m2": 1.02, "work_to_part_before_sides_relax_J_per_m2": 1.43, "work_to_part_by_PET_MAD_J_per_m2": 0.72, "given_back_as_sides_relax_J_per_m2": {"film": 0.14, "ceramic": 0.26}, "contact_angle_degrees": 128, "metal_surface_energy_J_per_m2": 2.67, "ceramic_surface_energy_mean_of_both_faces_J_per_m2": 1.86, "first_layer_above_highest_ceramic_atom_angstrom": 1.81, "first_layer_to_nearest_ceramic_atom": {"Al–O": {"least_angstrom": 1.79, "mean_angstrom": 2.94, "film_atoms": 14, "film_atoms_near_the_least": 3, "near_means_within_angstrom": 0.35}, "Al–La": {"least_angstrom": 3.3, "mean_angstrom": 3.67, "film_atoms": 14, "film_atoms_near_the_least": 9, "near_means_within_angstrom": 0.35}, "Al–Al": {"least_angstrom": 3.04, "mean_angstrom": 3.84, "film_atoms": 14, "film_atoms_near_the_least": 2, "near_means_within_angstrom": 0.35}, "Co–O": {"least_angstrom": 1.97, "mean_angstrom": 3.11, "film_atoms": 14, "film_atoms_near_the_least": 3, "near_means_within_angstrom": 0.35}, "Co–La": {"least_angstrom": 3.08, "mean_angstrom": 4.0, "film_atoms": 14, "film_atoms_near_the_least": 4, "near_means_within_angstrom": 0.35}, "Co–Al": {"least_angstrom": 3.18, "mean_angstrom": 4.16, "film_atoms": 14, "film_atoms_near_the_least": 3, "near_means_within_angstrom": 0.35}}, "in_the_top_angstrom_of_a_cell_of_the_bare_face": "2 O and 2 La", "area_angstrom2": 140.0, "film_principal_strains": [-0.0501, -0.0624], "angle_as_laid_between_film_shortest_in_plane_bond_and_face_shortest_repeat_degrees": 54.4, "k_mesh": [5, 1, 1], "electron_barrier_with_HSE06_edges_eV": 1.87, "ceramic_HSE06_gap_on_its_mesh_eV": 5.29, "barrier_range_over_the_middle_atoms_eV": 0.53, "barrier_definition": "The bulk's HSE06 conduction edge, lined up on the electrostatic potential at the slab's middle atoms, less the slab's r²SCAN+rVV10 Fermi level. The range is the span of those atoms' line-ups. That span is between single sites of a thin, relaxed slab, and isn't the mean's error. In 173 test designs the innermost atoms alone moved the mean by at most about 0.25 eV.", "bulk_HSE06_and_r2SCAN_edges_seconds_on_16_CPUs": 36, "crystals": ["LaAlO₃ is indexed in R-3c, with a = 5.353 Å, c = 13.077 Å, as DFT relaxed it. It started from the Crystallography Open Database's entry 1521190, which PET-MAD relaxed first.", "CoAl is indexed in Pm-3m, with a = 2.818 Å, as DFT relaxed it. It started from the Materials Project's entry mp-284, which PET-MAD relaxed first."], "structure_relaxed_by_PET_MAD": {"cell_angstrom": [[-2.028, 4.954, 0.0], [-24.205, -9.908, 0.0], [0.0, 0.0, 28.875]], "elements": ["O", "O", "O", "O", "O", "O", "La", "La", "La", "La", "Al", "Al", "Al", "Al", "O", "O", "O", "O", "O", "O", "O", "O", "O", "O", "O", "O", "La", "La", "La", "La", "Al", "Al", "Al", "Al", "O", "O", "O", "O", "O", "O", "O", "O", "O", "O", "O", "O", "La", "La", "La", "La", "Al", "Al", "Al", "Al", "O", "O", "O", "O", "O", "O", "O", "O", "O", "O", "O", "O", "La", "La", "La", "La", "Al", "Al", "Al", "Al", "O", "O", "O", "O", "O", "O", "O", "O", "O", "O", "O", "O", "La", "La", "La", "La", "Al", "Al", "Al", "Al", "O", "O", "O", "O", "O", "O", "O", "O", "O", "O", "O", "O", "La", "La", "La", "La", "Al", "Al", "Al", "Al", "O", "O", "O", "O", "O", "O", "Al", "Al", "Al", "Al", "Al", "Al", "Al", "Al", "Al", "Al", "Al", "Al", "Al", "Al", "Co", "Co", "Co", "Co", "Co", "Co", "Co", "Co", "Co", "Co", "Co", "Co", "Co", "Co", "Al", "Al", "Al", "Al", "Al", "Al", "Al", "Al", "Al", "Al", "Al", "Al", "Al", "Al", "Co", "Co", "Co", "Co", "Co", "Co", "Co", "Co", "Co", "Co", "Co", "Co", "Co", "Co", "Al", "Al", "Al", "Al", "Al", "Al", "Al", "Al", "Al", "Al", "Al", "Al", "Al", "Al", "Co", "Co", "Co", "Co", "Co", "Co", "Co", "Co", "Co", "Co", "Co", "Co", "Co", "Co", "Al", "Al", "Al", "Al", "Al", "Al", "Al", "Al", "Al", "Al", "Al", "Al", "Al", "Al", "Co", "Co", "Co", "Co", "Co", "Co", "Co", "Co", "Co", "Co", "Co", "Co", "Co", "Co"], "positions_angstrom": [[-9.143, -3.412, 5.501], [-21.245, -8.366, 5.501], [-4.887, 3.45, 5.5], [-16.99, -1.504, 5.5], [-2.165, 1.704, 6.619], [-14.267, -3.25, 6.619], [-9.204, 1.975, 6.414], [-21.306, -2.979, 6.414], [-1.154, -0.43, 6.414], [-13.257, -5.385, 6.414], [-4.099, -1.662, 6.667], [-16.202, -6.616, 6.667], [-12.167, 0.79, 6.666], [-24.27, -4.164, 6.666], [-8.427, -0.256, 6.62], [-20.53, -5.211, 6.62], [-12.676, -0.862, 6.94], [-24.778, -5.816, 6.94], [-5.618, -0.837, 6.94], [-17.72, -5.791, 6.94], [-6.52, 1.701, 7.312], [-18.623, -3.254, 7.312], [-11.534, -3.302, 7.31], [-23.637, -8.256, 7.31], [-11.018, 1.032, 8.05], [-23.121, -3.922, 8.05], [-4.028, 1.285, 8.011], [-16.13, -3.669, 8.011], [-10.05, -1.262, 8.011], [-22.152, -6.216, 8.011], [-1.026, 2.49, 7.869], [-13.128, -2.465, 7.869], [-7.066, -0.016, 7.87], [-19.168, -4.97, 7.87], [-3.108, -1.03, 8.05], [-15.211, -5.984, 8.05], [-7.554, -1.738, 8.636], [-19.656, -6.692, 8.636], [-2.582, 3.373, 8.636], [-14.684, -1.581, 8.636], [-1.46, 0.888, 8.992], [-13.562, -4.066, 8.992], [-8.498, 0.82, 8.993], [-20.601, -4.134, 8.993], [-5.961, 0.223, 9.473], [-18.064, -4.731, 9.473], [-11.146, -4.558, 9.594], [-23.248, -9.512, 9.594], [-7.12, 2.866, 9.595], [-19.222, -2.089, 9.595], [-10.082, 1.654, 9.596], [-22.185, -3.3, 9.596], [-2.006, -0.817, 9.596], [-14.108, -5.771, 9.596], [-12.173, -1.861, 9.473], [-24.276, -6.816, 9.473], [-4.518, 2.408, 10.194], [-16.621, -2.546, 10.194], [-9.612, -2.408, 10.194], [-21.715, -7.362, 10.194], [-10.566, 0.052, 10.508], [-22.673, -4.902, 10.492], [-3.474, -0.022, 10.503], [-15.586, -4.994, 10.476], [-2.956, 4.357, 11.158], [-15.088, -0.602, 11.169], [-7.995, -0.374, 11.042], [-20.102, -5.335, 11.025], [-1.968, 2.094, 11.009], [-14.055, -2.864, 11.016], [-5.05, 0.838, 11.076], [-17.159, -4.142, 11.06], [-11.123, -1.656, 11.081], [-23.217, -6.612, 11.057], [-7.158, -2.692, 11.174], [-19.246, -7.668, 11.158], [-11.657, -3.357, 11.663], [-23.68, -8.313, 11.641], [-6.663, 1.628, 11.648], [-18.734, -3.305, 11.661], [-5.53, -0.747, 12.017], [-17.66, -5.712, 11.974], [-12.583, -0.882, 11.951], [-24.664, -5.858, 11.982], [-10.115, -1.448, 12.805], [-22.182, -6.369, 12.756], [-3.073, -1.192, 12.693], [-15.182, -6.196, 12.598], [-11.135, 1.206, 12.606], [-23.226, -3.738, 12.593], [-26.188, -4.966, 12.738], [-14.101, -0.041, 12.751], [-6.057, -2.472, 12.774], [-18.153, -7.408, 12.757], [-4.144, 1.522, 12.662], [-16.231, -3.568, 12.648], [-8.685, 0.784, 13.363], [-20.701, -4.17, 13.359], [-1.443, 0.961, 13.266], [-13.649, -4.142, 13.397], [-2.453, 3.362, 13.687], [-14.526, -1.642, 13.643], [-7.493, -1.59, 13.682], [-19.605, -6.597, 13.632], [-6.745, 2.644, 14.028], [-18.817, -2.186, 14.001], [-12.087, -2.202, 14.299], [-24.135, -7.062, 14.212], [-5.997, 0.47, 14.254], [-18.148, -4.449, 14.259], [-8.999, -0.792, 14.075], [-21.066, -5.75, 14.032], [-2.88, 1.682, 13.973], [-15.062, -3.263, 13.974], [-10.918, -4.236, 14.011], [-22.995, -9.154, 14.006], [-3.589, 0.254, 14.732], [-16.048, -3.868, 15.237], [-10.081, -0.939, 15.464], [-22.195, -5.806, 15.394], [-43.446, -10.694, 17.305], [-39.904, -9.22, 17.193], [-36.462, -7.818, 17.253], [-33.004, -6.375, 17.192], [-29.598, -4.959, 16.475], [-26.176, -3.592, 17.242], [-46.87, -12.084, 17.236], [-42.417, -13.113, 17.337], [-38.919, -11.695, 17.186], [-35.425, -10.272, 16.906], [-31.957, -8.82, 17.235], [-28.573, -7.466, 17.181], [-25.224, -6.058, 17.264], [-45.864, -14.557, 16.802], [-44.667, -12.655, 17.401], [-41.166, -11.167, 17.421], [-37.656, -9.765, 17.367], [-34.227, -8.321, 17.431], [-30.742, -6.843, 17.412], [-27.474, -5.5, 17.438], [-23.915, -4.108, 17.399], [-45.659, -10.104, 17.368], [-42.199, -8.725, 17.18], [-38.708, -7.257, 17.364], [-35.225, -5.812, 17.294], [-31.762, -4.456, 17.413], [-28.414, -3.088, 17.385], [-24.977, -1.613, 17.252], [-45.161, -11.36, 19.338], [-41.685, -9.928, 19.323], [-38.219, -8.519, 19.329], [-34.772, -7.093, 19.331], [-31.304, -5.682, 19.365], [-27.875, -4.27, 19.365], [-24.403, -2.852, 19.314], [-44.14, -13.841, 19.349], [-40.662, -12.423, 19.322], [-37.21, -10.996, 19.333], [-33.749, -9.583, 19.328], [-30.29, -8.158, 19.35], [-26.857, -6.76, 19.347], [-23.388, -5.34, 19.312], [-42.909, -11.885, 19.406], [-39.447, -10.468, 19.372], [-35.979, -9.057, 19.372], [-32.527, -7.627, 19.386], [-29.082, -6.213, 19.392], [-25.634, -4.806, 19.389], [-46.374, -13.314, 19.372], [-43.917, -9.41, 19.401], [-40.469, -7.995, 19.353], [-37.005, -6.558, 19.339], [-33.551, -5.16, 19.362], [-30.092, -3.751, 19.383], [-26.631, -2.326, 19.362], [-47.398, -10.813, 19.333], [-43.417, -10.644, 21.382], [-39.959, -9.228, 21.382], [-36.501, -7.813, 21.382], [-33.043, -6.398, 21.382], [-29.585, -4.982, 21.382], [-26.128, -3.567, 21.382], [-46.874, -12.06, 21.382], [-42.403, -13.121, 21.382], [-38.945, -11.706, 21.382], [-35.487, -10.29, 21.382], [-32.029, -8.875, 21.382], [-28.571, -7.459, 21.382], [-25.114, -6.044, 21.382], [-45.86, -14.536, 21.382], [-44.639, -12.59, 21.382], [-41.181, -11.175, 21.382], [-37.723, -9.759, 21.382], [-34.265, -8.344, 21.382], [-30.807, -6.928, 21.382], [-27.349, -5.513, 21.382], [-23.892, -4.097, 21.382], [-45.653, -10.113, 21.382], [-42.195, -8.698, 21.382], [-38.737, -7.282, 21.382], [-35.279, -5.867, 21.382], [-31.821, -4.451, 21.382], [-28.363, -3.036, 21.382], [-24.906, -1.62, 21.382], [-45.146, -11.352, 23.375], [-41.688, -9.936, 23.375], [-38.23, -8.521, 23.375], [-34.772, -7.105, 23.375], [-31.314, -5.69, 23.375], [-27.856, -4.274, 23.375], [-24.399, -2.859, 23.375], [-44.132, -13.829, 23.375], [-40.674, -12.413, 23.375], [-37.216, -10.998, 23.375], [-33.758, -9.582, 23.375], [-30.3, -8.167, 23.375], [-26.842, -6.751, 23.375], [-23.385, -5.336, 23.375], [-42.91, -11.882, 23.375], [-39.452, -10.467, 23.375], [-35.994, -9.052, 23.375], [-32.536, -7.636, 23.375], [-29.078, -6.221, 23.375], [-25.62, -4.805, 23.375], [-46.368, -13.298, 23.375], [-43.924, -9.406, 23.375], [-40.466, -7.99, 23.375], [-37.008, -6.574, 23.375], [-33.55, -5.159, 23.375], [-30.092, -3.744, 23.375], [-26.634, -2.328, 23.375], [-47.382, -10.821, 23.375]]}, "structure_relaxed_by_DFT": {"cell_angstrom": [[-2.028, 4.954, 0.0], [-24.205, -9.908, 0.0], [0.0, 0.0, 28.875]], "elements": ["O", "O", "O", "O", "O", "O", "La", "La", "La", "La", "Al", "Al", "Al", "Al", "O", "O", "O", "O", "O", "O", "O", "O", "O", "O", "O", "O", "La", "La", "La", "La", "Al", "Al", "Al", "Al", "O", "O", "O", "O", "O", "O", "O", "O", "O", "O", "O", "O", "La", "La", "La", "La", "Al", "Al", "Al", "Al", "O", "O", "O", "O", "O", "O", "O", "O", "O", "O", "O", "O", "La", "La", "La", "La", "Al", "Al", "Al", "Al", "O", "O", "O", "O", "O", "O", "O", "O", "O", "O", "O", "O", "La", "La", "La", "La", "Al", "Al", "Al", "Al", "O", "O", "O", "O", "O", "O", "O", "O", "O", "O", "O", "O", "La", "La", "La", "La", "Al", "Al", "Al", "Al", "O", "O", "O", "O", "O", "O", "Al", "Al", "Al", "Al", "Al", "Al", "Al", "Al", "Al", "Al", "Al", "Al", "Al", "Al", "Co", "Co", "Co", "Co", "Co", "Co", "Co", "Co", "Co", "Co", "Co", "Co", "Co", "Co", "Al", "Al", "Al", "Al", "Al", "Al", "Al", "Al", "Al", "Al", "Al", "Al", "Al", "Al", "Co", "Co", "Co", "Co", "Co", "Co", "Co", "Co", "Co", "Co", "Co", "Co", "Co", "Co", "Al", "Al", "Al", "Al", "Al", "Al", "Al", "Al", "Al", "Al", "Al", "Al", "Al", "Al", "Co", "Co", "Co", "Co", "Co", "Co", "Co", "Co", "Co", "Co", "Co", "Co", "Co", "Co", "Al", "Al", "Al", "Al", "Al", "Al", "Al", "Al", "Al", "Al", "Al", "Al", "Al", "Al", "Co", "Co", "Co", "Co", "Co", "Co", "Co", "Co", "Co", "Co", "Co", "Co", "Co", "Co"], "positions_angstrom": [[-9.143, -3.412, 5.501], [-21.245, -8.366, 5.501], [-4.887, 3.45, 5.5], [-16.99, -1.504, 5.5], [-2.165, 1.704, 6.619], [-14.267, -3.25, 6.619], [-9.204, 1.975, 6.414], [-21.306, -2.979, 6.414], [-1.154, -0.43, 6.414], [-13.257, -5.385, 6.414], [-4.099, -1.662, 6.667], [-16.202, -6.616, 6.667], [-12.167, 0.79, 6.666], [-24.27, -4.164, 6.666], [-8.427, -0.256, 6.62], [-20.53, -5.211, 6.62], [-12.676, -0.862, 6.94], [-24.778, -5.816, 6.94], [-5.618, -0.837, 6.94], [-17.72, -5.791, 6.94], [-6.52, 1.701, 7.312], [-18.623, -3.254, 7.312], [-11.534, -3.302, 7.31], [-23.637, -8.256, 7.31], [-11.018, 1.032, 8.05], [-23.121, -3.922, 8.05], [-4.028, 1.285, 8.011], [-16.13, -3.669, 8.011], [-10.05, -1.262, 8.011], [-22.152, -6.216, 8.011], [-1.026, 2.49, 7.869], [-13.128, -2.465, 7.869], [-7.066, -0.016, 7.87], [-19.168, -4.97, 7.87], [-3.108, -1.03, 8.05], [-15.211, -5.984, 8.05], [-7.554, -1.738, 8.636], [-19.656, -6.692, 8.636], [-2.582, 3.373, 8.636], [-14.684, -1.581, 8.636], [-1.46, 0.888, 8.992], [-13.562, -4.066, 8.992], [-8.498, 0.82, 8.993], [-20.601, -4.134, 8.993], [-5.961, 0.223, 9.473], [-18.064, -4.731, 9.473], [-11.146, -4.558, 9.594], [-23.248, -9.512, 9.594], [-7.12, 2.866, 9.595], [-19.222, -2.089, 9.595], [-10.082, 1.654, 9.596], [-22.185, -3.3, 9.596], [-2.006, -0.817, 9.596], [-14.108, -5.771, 9.596], [-12.173, -1.861, 9.473], [-24.276, -6.816, 9.473], [-4.518, 2.408, 10.194], [-16.621, -2.546, 10.194], [-9.612, -2.408, 10.194], [-21.715, -7.362, 10.194], [-10.574, 0.056, 10.519], [-22.676, -4.897, 10.506], [-3.475, -0.026, 10.51], [-15.585, -4.998, 10.489], [-2.953, 4.354, 11.154], [-15.084, -0.605, 11.17], [-8.008, -0.385, 11.054], [-20.114, -5.343, 11.04], [-1.978, 2.094, 11.03], [-14.071, -2.868, 11.035], [-5.055, 0.837, 11.079], [-17.164, -4.136, 11.065], [-11.124, -1.66, 11.083], [-23.217, -6.616, 11.062], [-7.157, -2.692, 11.171], [-19.244, -7.661, 11.154], [-11.655, -3.369, 11.651], [-23.682, -8.324, 11.634], [-6.67, 1.632, 11.629], [-18.742, -3.292, 11.649], [-5.544, -0.747, 12.02], [-17.675, -5.703, 11.986], [-12.589, -0.898, 11.968], [-24.669, -5.867, 11.986], [-10.106, -1.452, 12.788], [-22.181, -6.377, 12.75], [-3.059, -1.187, 12.694], [-15.178, -6.181, 12.633], [-11.123, 1.2, 12.637], [-23.219, -3.745, 12.624], [-26.186, -4.963, 12.734], [-14.103, -0.03, 12.746], [-6.045, -2.475, 12.758], [-18.148, -7.409, 12.746], [-4.143, 1.52, 12.663], [-16.237, -3.552, 12.643], [-8.666, 0.772, 13.34], [-20.699, -4.179, 13.334], [-1.452, 0.955, 13.251], [-13.654, -4.114, 13.368], [-2.474, 3.36, 13.672], [-14.577, -1.622, 13.653], [-7.512, -1.625, 13.67], [-19.624, -6.623, 13.626], [-6.735, 2.628, 14.011], [-18.821, -2.197, 14.002], [-12.089, -2.184, 14.294], [-24.145, -7.06, 14.226], [-6.021, 0.462, 14.26], [-18.156, -4.468, 14.274], [-9.0, -0.794, 14.06], [-21.074, -5.751, 14.02], [-2.879, 1.674, 13.98], [-15.07, -3.258, 13.968], [-10.929, -4.225, 14.012], [-22.999, -9.154, 14.01], [-3.591, 0.239, 14.724], [-16.035, -3.958, 15.2], [-10.117, -0.853, 15.415], [-22.21, -5.753, 15.369], [-43.444, -10.674, 17.3], [-39.898, -9.201, 17.185], [-36.465, -7.804, 17.248], [-33.001, -6.379, 17.165], [-29.615, -4.935, 16.484], [-26.161, -3.576, 17.224], [-46.864, -12.063, 17.222], [-42.404, -13.104, 17.328], [-38.913, -11.692, 17.168], [-35.424, -10.283, 16.91], [-31.946, -8.804, 17.234], [-28.563, -7.463, 17.155], [-25.23, -6.058, 17.261], [-45.844, -14.561, 16.823], [-44.653, -12.631, 17.356], [-41.16, -11.155, 17.374], [-37.659, -9.755, 17.337], [-34.231, -8.322, 17.394], [-30.741, -6.832, 17.396], [-27.474, -5.475, 17.397], [-23.9, -4.103, 17.359], [-45.66, -10.087, 17.355], [-42.188, -8.72, 17.16], [-38.703, -7.24, 17.345], [-35.213, -5.793, 17.244], [-31.758, -4.459, 17.402], [-28.404, -3.098, 17.357], [-24.979, -1.594, 17.224], [-45.157, -11.349, 19.32], [-41.674, -9.922, 19.3], [-38.213, -8.507, 19.311], [-34.768, -7.09, 19.307], [-31.307, -5.678, 19.353], [-27.864, -4.261, 19.347], [-24.393, -2.844, 19.292], [-44.134, -13.83, 19.326], [-40.657, -12.403, 19.299], [-37.204, -10.99, 19.313], [-33.748, -9.574, 19.304], [-30.285, -8.151, 19.334], [-26.855, -6.752, 19.316], [-23.382, -5.329, 19.293], [-42.907, -11.874, 19.381], [-39.436, -10.454, 19.34], [-35.977, -9.054, 19.34], [-32.526, -7.622, 19.359], [-29.079, -6.203, 19.351], [-25.625, -4.796, 19.362], [-46.364, -13.307, 19.33], [-43.907, -9.396, 19.381], [-40.467, -7.984, 19.335], [-36.996, -6.549, 19.32], [-33.554, -5.155, 19.339], [-30.086, -3.745, 19.352], [-26.622, -2.314, 19.344], [-47.393, -10.805, 19.31], [-43.412, -10.636, 21.376], [-39.954, -9.221, 21.376], [-36.496, -7.805, 21.376], [-33.038, -6.39, 21.376], [-29.58, -4.974, 21.376], [-26.123, -3.559, 21.376], [-46.87, -12.052, 21.376], [-42.398, -13.113, 21.376], [-38.94, -11.698, 21.376], [-35.482, -10.282, 21.376], [-32.024, -8.867, 21.376], [-28.566, -7.451, 21.376], [-25.109, -6.036, 21.376], [-45.856, -14.529, 21.376], [-44.634, -12.582, 21.376], [-41.176, -11.167, 21.376], [-37.718, -9.752, 21.376], [-34.26, -8.336, 21.376], [-30.802, -6.921, 21.376], [-27.345, -5.505, 21.376], [-23.887, -4.09, 21.376], [-45.648, -10.105, 21.376], [-42.19, -8.69, 21.376], [-38.732, -7.274, 21.376], [-35.274, -5.859, 21.376], [-31.816, -4.444, 21.376], [-28.359, -3.028, 21.376], [-24.901, -1.613, 21.376], [-45.141, -11.344, 23.368], [-41.683, -9.928, 23.368], [-38.225, -8.513, 23.368], [-34.767, -7.098, 23.368], [-31.31, -5.682, 23.368], [-27.852, -4.267, 23.368], [-24.394, -2.851, 23.368], [-44.127, -13.821, 23.368], [-40.669, -12.406, 23.368], [-37.211, -10.99, 23.368], [-33.753, -9.575, 23.368], [-30.296, -8.159, 23.368], [-26.838, -6.744, 23.368], [-23.38, -5.328, 23.368], [-42.905, -11.875, 23.368], [-39.447, -10.459, 23.368], [-35.989, -9.044, 23.368], [-32.531, -7.628, 23.368], [-29.074, -6.213, 23.368], [-25.616, -4.797, 23.368], [-46.363, -13.29, 23.368], [-43.919, -9.398, 23.368], [-40.461, -7.982, 23.368], [-37.003, -6.567, 23.368], [-33.545, -5.151, 23.368], [-30.088, -3.736, 23.368], [-26.63, -2.32, 23.368], [-47.377, -10.813, 23.368]]}, "notes_on_the_results": {"warnings": ["The first layer has been pulled out of shape. For 1 of its 14 Al, the nearest atom of the film's other layers is 3.14 Å away, against 2.40 Å as it was laid. Parting the film just behind that layer wasn't calculated.", "The ceramic's top, from which the height is taken, is at its highest O, and 0.27 Å above the bare face's. Of the atoms in its outer 1 Å, 2 of 4 O have risen by 0.22 to 0.27 Å and 1 of 4 O has sunk by 0.42 Å. The rest have kept their heights within 0.1 Å."]}, "run_times": ["search of a film's placings with PET-MAD (232 atoms): 388 s on 16 vCPUs (AMD EPYC).", "r²SCAN+rVV10 relaxation of a slab, 5 runs (112 to 232 atoms): 141 to 733 s each on 16 vCPUs (AMD EPYC, Intel Xeon).", "r²SCAN+rVV10 levels of a slab (232 atoms): 170 s on 16 vCPUs (AMD EPYC)."]}